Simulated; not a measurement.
{"material": "amorphous Zr₄₈Si₂₆Hf₁₇La₉ oxide", "family": "amorphous high-κ oxides", "design": {"base": "Zr", "second": "La", "second_percent": 9, "third": "Hf", "third_percent": 17, "fourth": "Si", "fourth_percent": 26, "nitrogen": 0}, "nominal_atomic_percent": {"Hf": 5.75, "La": 3.05, "O": 66.16, "Si": 8.8, "Zr": 16.24}, "method": "One cell of this glass, which learned potentials quenched from the melt and DFT then relaxed. One cell's values scatter about the glass's. Springs kept the hot anions from pairing. So fast a quench leaves more disorder than a real glass has, and the composition may really crystallise or unmix. VASP then calculated the cells in r²SCAN+rVV10 at one k-point, without spin. A learned potential proposes how the ions follow a strain or a field, and directions in which it slides are pinned. That can leave one cell's modulus a fifth too high. The moduli are Voigt's averages, an upper bound. Neighbours are counted within 1.32 times the cation's usual distance to its three nearest anions, and their means are over the cations. The mean bond length averages each kind of bond's median. The formation energy is from the elements' crystals and molecules, with no correction. The electrons' responses are plain r²SCAN's. The spectrum is of independent electrons on a finer mesh, with the empty bands raised by HSE06's shift. Tauc's line is fitted where α is 30,000 to 200,000 per cm, and no gap is given where it ends well below the cells' lowest transitions. The index is at 633 nm, from ε∞ in a finite field, with that spectrum's dispersion.", "check_against_measurements": {"summary": "Against measurements on dense films and bulk glasses of oxides and oxynitrides, this method's mean error, and its root-mean-square error in a change, were: density 1% low and 5% (45 cases); Young's modulus 18% low and 21% (29 cases); index 1% high and 3% (34 cases); dielectric constant κ 3% low and 37% (76 cases); Tauc gap 13% low and 23% (31 cases, and 1 with no value). Over amorphous materials of all sorts, they were 1% high and 2% for 50 bond lengths, and 1% high and 13% for 53 coordination numbers. No formation energy or thermal conductivity was compared.", "properties": {"density": {"bar": "met", "least_change_taken_as_resolved": "12%"}, "Young's modulus": {"bar": "missed, with an error in a change of 21% (23% among films), against a bar of 11% and 64% for predicting no change", "least_change_taken_as_resolved": "26%"}, "refractive index": {"bar": "missed, with an error in a change of 4.1% among films, against a bar of 3.5% and 19% for predicting no change", "least_change_taken_as_resolved": "7%"}, "dielectric constant κ": {"bar": "missed, with an error in a change of 37% (45% among films), against a bar of 15% and 90% for predicting no change", "least_change_taken_as_resolved": "57%"}, "Tauc gap": {"bar": "missed, with an error in a change of 23%, against a bar of 9% and 39% for predicting no change", "least_change_taken_as_resolved": "26%"}, "mean bond length": {"bar": "missed, with an error in a change of 2.7% among films, against a bar of 2% and 22% for predicting no change", "least_change_taken_as_resolved": "4%"}, "mean coordination number": {"bar": "missed, with an error in a change of 13% (15% among films), against a bar of 10% and 69% for predicting no change", "least_change_taken_as_resolved": "17%"}}}, "known_limit": "In the comparison with measurements, five of nine films with much La or Zr had a calculated κ of 1.6 to 1.8 times the measured one, though two of LaLuO₃ had a third too little. So a rise in κ that comes from adding either may not be real.", "atoms_in_the_cell": {"Hf": 6, "La": 2, "O": 65, "Si": 9, "Zr": 16}, "density_g_per_cm3": 5.373, "youngs_modulus_gpa": 109.98, "mean_coordination": 5.818, "mean_bond_length_angstrom": 2.066, "formation_energy_ev_per_atom": -3.468, "static_dielectric_constant": 15.214, "refractive_index": 1.968, "tauc_gap_ev": 5.387, "bulk_modulus_gpa": 85.75, "shear_modulus_gpa": 42.753, "electronic_dielectric_constant": 3.767, "hse06_gap_between_levels_at_gamma_ev": 5.191, "failures": [], "structure_from_the_learned_potential": {"cubic_cell_side_angstrom": 10.839, "positions_angstrom": {"Hf": [[7.824, 5.355, 5.058], [10.695, 3.942, 5.096], [3.942, 6.222, 3.822], [8.452, 2.253, 10.56], [1.316, 0.835, 9.079], [5.968, 10.409, 6.649]], "La": [[5.897, 4.327, 1.137], [8.735, 9.97, 8.967]], "O": [[1.278, 5.129, 6.039], [4.877, 0.245, 2.458], [7.295, 1.581, 3.561], [7.6, 7.532, 5.16], [2.494, 4.87, 8.427], [4.939, 2.251, 4.136], [8.754, 3.12, 8.642], [2.665, 9.379, 2.281], [10.713, 0.734, 7.379], [2.023, 7.133, 7.257], [1.38, 0.546, 0.358], [0.209, 10.064, 3.692], [6.31, 5.843, 9.89], [4.231, 9.453, 6.096], [7.889, 0.398, 6.854], [1.708, 9.735, 9.127], [6.858, 8.783, 7.465], [4.035, 8.345, 8.709], [2.905, 7.864, 4.466], [6.211, 8.703, 10.094], [5.32, 7.949, 3.448], [0.218, 3.774, 2.946], [6.746, 3.234, 10.04], [5.611, 1.568, 6.543], [2.402, 1.954, 2.266], [0.969, 2.241, 5.003], [7.075, 3.725, 6.164], [1.994, 6.31, 2.648], [8.43, 9.574, 2.999], [9.676, 2.744, 6.43], [9.79, 0.906, 2.047], [10.579, 8.515, 10.0], [5.119, 10.733, 8.554], [5.106, 3.778, 7.87], [0.303, 8.418, 1.576], [10.735, 7.212, 4.516], [8.847, 3.809, 4.183], [2.659, 0.254, 4.589], [10.648, 6.089, 8.875], [8.186, 3.589, 1.355], [5.839, 5.274, 4.296], [3.93, 5.665, 6.133], [3.4, 4.275, 4.041], [2.413, 7.193, 0.134], [3.069, 1.775, 9.659], [10.016, 1.205, 9.493], [5.907, 10.515, 4.572], [0.632, 2.939, 8.454], [2.13, 4.635, 0.47], [9.252, 8.038, 7.198], [10.112, 6.002, 0.492], [3.308, 2.838, 6.261], [4.205, 5.88, 1.739], [6.985, 7.177, 1.213], [7.721, 0.49, 10.435], [9.597, 5.469, 6.047], [0.908, 9.168, 6.273], [3.93, 9.988, 10.791], [10.564, 3.263, 0.243], [8.379, 6.122, 3.136], [4.813, 2.464, 0.916], [2.496, 0.516, 7.341], [8.377, 7.388, 9.787], [9.514, 0.678, 4.702], [7.272, 6.105, 7.175]], "Si": [[7.734, 7.624, 6.801], [4.835, 9.423, 9.572], [10.041, 2.213, 7.995], [6.88, 7.257, 10.451], [2.658, 5.993, 1.184], [9.572, 10.687, 3.279], [5.815, 0.991, 3.57], [9.969, 7.035, 10.06], [2.548, 5.594, 6.992]], "Zr": [[2.717, 9.097, 7.388], [3.976, 9.563, 3.903], [0.951, 4.585, 9.68], [4.071, 1.86, 7.862], [0.498, 2.058, 1.602], [0.055, 7.083, 6.436], [7.998, 1.88, 5.497], [1.129, 8.173, 3.301], [9.531, 4.798, 2.057], [2.829, 2.338, 4.218], [0.734, 0.209, 5.539], [6.891, 4.374, 8.414], [1.667, 9.042, 0.308], [7.309, 7.917, 3.082], [3.618, 1.006, 0.843], [4.99, 3.864, 5.689]]}}, "structure_relaxed_by_dft": {"cubic_cell_side_angstrom": 10.822, "positions_angstrom": {"Hf": [[7.815, 5.352, 5.044], [10.69, 3.947, 5.084], [3.936, 6.217, 3.828], [8.431, 2.266, 10.551], [1.3, 0.827, 9.07], [5.949, 10.414, 6.639]], "La": [[5.889, 4.35, 1.125], [8.683, 9.955, 8.975]], "O": [[1.282, 5.097, 6.064], [4.883, 0.219, 2.448], [7.307, 1.577, 3.548], [7.589, 7.53, 5.138], [2.508, 4.85, 8.442], [4.939, 2.233, 4.12], [8.741, 3.136, 8.627], [2.655, 9.354, 2.272], [10.696, 0.736, 7.374], [2.038, 7.112, 7.252], [1.361, 0.536, 0.354], [0.205, 10.04, 3.698], [6.278, 5.845, 9.85], [4.232, 9.451, 6.089], [7.865, 0.444, 6.886], [1.716, 9.713, 9.115], [6.844, 8.79, 7.444], [4.042, 8.319, 8.693], [2.903, 7.854, 4.481], [6.226, 8.707, 10.062], [5.303, 7.92, 3.44], [0.234, 3.783, 2.939], [6.735, 3.251, 10.021], [5.581, 1.581, 6.519], [2.411, 1.948, 2.246], [0.956, 2.227, 4.967], [7.074, 3.721, 6.153], [1.991, 6.303, 2.656], [8.413, 9.566, 2.997], [9.672, 2.75, 6.42], [9.781, 0.92, 2.066], [10.552, 8.524, 9.991], [5.101, 10.728, 8.545], [5.093, 3.769, 7.845], [0.283, 8.384, 1.587], [10.739, 7.146, 4.519], [8.846, 3.812, 4.166], [2.656, 0.247, 4.575], [10.649, 6.106, 8.816], [8.167, 3.599, 1.361], [5.834, 5.257, 4.279], [3.928, 5.643, 6.115], [3.4, 4.257, 4.022], [2.382, 7.161, 0.121], [3.06, 1.768, 9.656], [9.977, 1.208, 9.48], [5.918, 10.496, 4.567], [0.631, 2.938, 8.452], [2.107, 4.598, 0.497], [9.235, 8.034, 7.175], [10.121, 5.972, 0.443], [3.285, 2.835, 6.24], [4.194, 5.873, 1.731], [6.969, 7.157, 1.196], [7.677, 0.509, 10.439], [9.578, 5.45, 6.05], [0.91, 9.137, 6.259], [3.928, 9.958, 10.783], [10.522, 3.257, 0.246], [8.354, 6.113, 3.12], [4.849, 2.445, 0.937], [2.474, 0.522, 7.322], [8.366, 7.358, 9.747], [9.496, 0.663, 4.724], [7.248, 6.106, 7.144]], "Si": [[7.715, 7.625, 6.778], [4.83, 9.409, 9.556], [10.018, 2.215, 7.986], [6.869, 7.246, 10.415], [2.641, 5.972, 1.189], [9.554, 10.675, 3.29], [5.826, 0.981, 3.547], [9.963, 7.031, 10.018], [2.561, 5.571, 7.001]], "Zr": [[2.716, 9.076, 7.386], [3.977, 9.543, 3.902], [0.94, 4.583, 9.677], [4.049, 1.881, 7.857], [0.507, 2.063, 1.6], [0.06, 7.055, 6.458], [7.999, 1.889, 5.494], [1.122, 8.159, 3.319], [9.526, 4.796, 2.054], [2.824, 2.331, 4.203], [0.742, 0.204, 5.542], [6.883, 4.373, 8.382], [1.654, 9.024, 0.321], [7.292, 7.908, 3.066], [3.632, 1.005, 0.839], [4.989, 3.835, 5.659]]}}, "run_times": ["melt and quench on the learned potential PET-MAD-S 1.6 (with VASP's single points, to correct its pressure), 6 runs (98 to 103 atoms): 6,581 to 9,302 s each on 4 vCPUs (AMD EPYC).", "r²SCAN+rVV10 relaxation in VASP, 6 runs (98 to 103 atoms): 290 to 2,246 s each on 16 vCPUs (AMD EPYC, Intel Xeon).", "r²SCAN response to a field in VASP, 4 runs (98 to 101 atoms): 1,763 to 2,628 s each on 16 vCPUs (AMD EPYC).", "r²SCAN+rVV10 force constants in VASP, 4 runs (98 to 101 atoms): 487 to 1,350 s each on 16 vCPUs (AMD EPYC, Intel Xeon).", "r²SCAN+rVV10 elastic constants in VASP, 6 runs (98 to 103 atoms): 838 to 2,016 s each on 16 vCPUs (AMD EPYC, Intel Xeon).", "HSE06 levels in VASP, 4 runs (98 to 101 atoms): 225 to 416 s each on 16 vCPUs (AMD EPYC).", "r²SCAN optical spectrum in VASP, 4 runs (98 to 101 atoms): 679 to 1,028 s each on 16 vCPUs (AMD EPYC)."]}